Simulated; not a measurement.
{"formula": "FeB4", "space_group": "Pnnm", "property": "a calculation that gave no result", "of": {"calculation": "a search for hops in a learned potential", "settings": {"ion": "B", "by": "interstitial"}}, "method": {"name": "a search for hops in a learned potential, for the crystal as relaxed in r²SCAN", "program": "UPET 0.3.1, and the DFT code"}, "notes": ["The remaining notes are on the crystal's structure and ground state.", "The measured crystal that matches it was made under high pressure, and may be only metastable at normal pressure.", "r²SCAN puts the magnetic metals Cr, Fe and Co too low in energy beside many of their compounds, so one that has been made can seem unstable, most of all where that element is among its competing phases."], "caution": "The crystal's structure or ground state is in some doubt; see the notes after the results.", "structure": {"cell": {"a": 4.516, "b": 5.251, "c": 2.997}, "sites": [["Fe", "2a", 0, 0, 0], ["B", "4g", 0.1618, 0.3731, 0], ["B", "4g", 0.2478, 0.6874, 0]], "relaxed_in": "r²SCAN", "starting_structure": "a measured one from the Crystallography Open Database"}, "ground_state": {"method": "r²SCAN", "program": "dft", "energy_above_hull_meV_per_atom": 14, "magnetic_order": "ferromagnetic", "kind_of_order_is_decided_in_this_method": false}, "notes_on_the_results": {"notes": ["No barrier is given for interstitial B, since the search in the learned potential failed to reach the saddle of a hop that may decide the barrier. So DFT had no sound path to calculate. The search ran in the learned potential PET-OMat, in a supercell of 80 atoms that repeats every 9.0 Å, with the crystal's lattice held. The interstitial and its saddles were then relaxed again in a cell of 320 atoms (13.8 Å), whose energies are given. The interstitial can rest in several forms. Form A is at (0.36, 0.33, 0.08), with 4 B at 1.59 to 1.81 Å and 3 Fe at 1.94 to 2.27 Å. Form B, which is 0.23 eV higher, is at (0.32, 0.02, 0.00), with 6 B at 1.67 to 1.95 Å and 1 Fe at 1.86 Å. Energies are counted from the interstitial's lowest form. The interstitial's lowest hops are one from form A to form B, in which 2 atoms move together, by 2.49 and 1.95 Å, with its saddle at 0.39 eV (1.08 in the smaller cell); one from form A to form B, in which 2 atoms move, but not in step, by 2.16 and 2.00 Å, at 0.63 eV; one from form A to form B, in which 2 atoms move together, by 1.77 and 1.55 Å, at 0.68 eV; one from form A to form A, in which 2 atoms move together, by 1.95 and 1.55 Å, at 0.69 eV; another from form A to form A, in which 2 atoms move together, by 1.95 and 1.55 Å, at 0.93 eV. Of 40 candidate hops, 18 were followed to a saddle. As the potential relaxes them, without DFT, the hops that it followed to a saddle cross the crystal in the bc plane at 0.63 eV, which fails a check and may be far off. That figure doesn't count as a value. As the potential relaxes it, a form of the interstitial has equivalent places 0.5 Å apart, which the search counts as one. No saddle was sought for the step between them, so if the path needs that step, the barrier may be higher. Halfway along, and roughly relaxed by the potential in the smaller cell, one hop whose saddle wasn't reached lies at 0.28 eV. The search broke down there, so that is no result. Its band had its highest image at 15.35 eV when given up, which is no result either. Every barrier, place, length and energy here, but the perfect crystal's, comes from structures that the learned potential relaxed and DFT didn't. Fixed settings of the search for hops, unless a run says otherwise: BFGS relaxes the defect's forms to 0.015 eV/Å or for 150 steps, whichever comes first. Each hop is first relaxed halfway along, in up to 5 of the roomiest ways past the atoms in between. Only hops that may bear on a barrier, and a few more, get a band, by one of those ways. Another way gets one only if its middle lies below that band's top, so a lower way can be missed. A band starts with 5 to 9 images between its ends, and has springs of 1 eV/Å² and the improved tangent. FIRE moves it to 0.3 eV/Å or for 25 steps, and then, with its top image climbing and looser limits for the others, to 0.04 eV/Å or for 80 steps. A band that passes a resting place is split there. A top image that hasn't settled is then moved on its own, by BFGS. A hop is given up if its ends relax to other places, if over 0.12 eV/Å is left on its top image, or if an atom jumps over 2.2 Å between images. In a larger cell BFGS relaxes each form and saddle to 0.01 eV/Å or for 110 steps, with a saddle kept from moving along its band. Any band still running 120 minutes into the search is stopped, and so is any relaxation at 180 minutes. Within one search, any second potential only recalculates the energies, with no atom moved, and its figures aren't given here.", "The remaining notes are on the crystal's structure and ground state.", "The magnetic order is undecided, since the lowest states are too close to rank with confidence. DFT often gives a metal weak moments that the real one lacks, so this one's may not be real."]}, "run_times": {"this_calculation": ["The learned potential PET-OMat, relaxations and nudged elastic bands for an interstitial's hops, then single points of the smaller cell in MACE-MPA-0 (81 atoms, at least 18 paths, minima and saddles relaxed again with 321 atoms): 2.1 h on 16 vCPUs (AMD EPYC)."]}}